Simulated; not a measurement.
{"formula": "Ca2LaSbO6", "space_group": "P2_1/c", "property": "band gap", "method": {"name": "HSE06, without phonons or spin–orbit coupling, but for the values that name the coupling", "program": "dft"}, "notes": ["The change that spin–orbit coupling makes to the gap is from HSE06 made self-consistent with it.", "Coordinates of k are in the reciprocal axes of the conventional cell.", "The remaining notes are on the crystal's structure and ground state.", "A real form can lie above another if it is made at high pressure or temperature. DFT can also misrank two forms, as r²SCAN puts rutile above anatase, and hcp Co above bcc."], "structure": {"cell": {"a": 5.67, "b": 5.984, "c": 10.044, "beta": 124.73}, "sites": [["Ca", "4e", 0.2497, 0.0488, 0.737], ["La", "2a", 0, 0, 0], ["Sb", "2d", 0.5, 0, 0.5], ["O", "4e", 0.1551, 0.0756, 0.278], ["O", "4e", 0.2553, 0.6708, 0.046], ["O", "4e", 0.4191, 0.2249, 0.0838]], "relaxed_in": "r²SCAN", "starting_structure": "a calculated one from the Materials Project"}, "values": {"band_gap_eV": 5.35, "gap_type": "indirect", "valence_top_at": "zone-boundary point k = (0.5, 0, −1)", "conduction_bottom_at": "Γ", "least_direct_gap_eV": 5.77, "least_direct_gap_at": "Γ", "band_gap_with_spin_orbit_eV": 5.34, "least_direct_gap_with_spin_orbit_eV": 5.77}, "ground_state": {"method": "r²SCAN", "program": "dft", "energy_above_hull_meV_per_atom": 64, "band_gap_eV": 4.29, "band_gap_with_spin_orbit_eV": 4.29, "magnetic_order": "none"}, "notes_on_the_results": {"notes": ["The remaining notes are on the crystal's structure and ground state.", "The crystal lies 64 meV per atom above another structure of this formula, one from the Materials Project in space group Pc."], "on_the_method": {"known_error": "In our tests on crystals other than halides to which it gave 4 to 6 eV, HSE06 missed 14 measured band gaps by 0.4 eV on average, nearly always too narrow, and 28 edges of absorption by as much, either way."}}, "run_times": {"this_property": ["HSE06 single point with band energies, 2 runs (20 atoms): 20 s (18 k-points, bands at 1 k-point) and 26 s (24 k-points, bands at 3 k-points) on 16 vCPUs.", "HSE06+SOC single point with band energies (20 atoms, 18 k-points, bands at 1 k-point): 89 s on 32 vCPUs (AMD EPYC).", "Together these used 60 vCPU-minutes."]}}